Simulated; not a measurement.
{"formula": "Sc4Te5Se", "space_group": "C2/m", "property": "relaxed structure and formation energy", "method": {"name": "r²SCAN+rVV10", "program": "dft", "known_error": "On compounds with a large volume per atom in our tests, it missed measured formation enthalpies by 0.06 eV per atom and volumes by 1.7% on average. Its competing phases and elements may have used one too. Put on one zero, their energies agreed within 0.13 meV per atom in nine of ten, but about one magnetic run in fifty ended in another state."}, "notes": ["A learned potential took the relaxation's first steps, and DFT finished it. No distortion of lower symmetry was looked for, except any that an order of spins or orbitals brings, so the crystal may be unstable against one.", "The values with spin–orbit coupling rest on a further run, with no atom moved. All the others leave it out.", "The hull is built from a list of measured and predicted phases of these elements, in the same method. Most of those were relaxed by a learned potential and then loosely by DFT, which in a few left the potential's cell as it was.", "In our tests the cohesive energies of 22 transition metals missed by 0.4 eV per atom on average, and a compound carries its elements' errors in proportion.", "The states at the Fermi level are averaged over about 0.1 eV.", "A label such as Sc1 counts that element's sites, in the structure's order.", "The formation energy is relative to hcp Sc (ferromagnetic in r²SCAN+rVV10, unlike the real metal; the moments lower that metal by about 40 meV per Sc atom), trigonal Te and trigonal Se.", "Our list of phases has no other structure of this formula, so none was compared."], "values": {"formation_energy_eV_per_atom": -1.441, "energy_above_hull_meV_per_atom": 90, "cohesive_energy_eV_per_atom": 4.65, "band_gap_eV": 0.0, "states_at_fermi_level_per_eV_per_atom": 0.17, "unenhanced_sommerfeld_coefficient_mJ_per_K2_per_mol_of_atoms": 0.4, "density_g_per_cm3": 5.23, "volume_Å3_per_atom": 28.46, "magnetic_order": "none", "formation_energy_with_spin_orbit_eV_per_atom": -1.436, "band_gap_with_spin_orbit_eV": 0.0, "states_at_fermi_level_with_spin_orbit_per_eV_per_atom": 0.17, "dimensions_of_bonding": 3, "is_polar": false, "nearest_neighbours_Å": {"Sc–Te": 2.8, "Sc–Se": 2.86}, "neighbours": {"Sc1": "5 Te (2 at 2.85, 1 at 2.91 and 2 at 2.92 Å) and 1 Se at 2.87 Å [ScTe₅Se octahedron]", "Sc2": "4 Te (1 at 2.80 and 3 at 2.89 Å) and 2 Se at 2.86 Å [ScTe₄Se₂ octahedron]", "Te1": "4 Sc at 2.89 Å", "Te2": "4 Sc (1 at 2.89, 1 at 2.91 and 2 at 2.92 Å)", "Te3": "3 Sc (1 at 2.80 and 2 at 2.85 Å)", "Se": "6 Sc (4 at 2.86 and 2 at 2.87 Å)"}, "shortest_distances_of_other_pairs_Å": {"Sc–Sc": 3.98}, "lowest_mixture_of_other_formulas": [{"formula": "Sc2Te3", "space_group": "Fddd", "share_of_atoms": 0.833, "formation_energy_eV_per_atom": -1.442, "structure_is_from": "the Materials Project"}, {"formula": "Sc2Se3", "space_group": "Fddd", "share_of_atoms": 0.167, "formation_energy_eV_per_atom": -1.976, "structure_is_from": "the Materials Project"}], "energy_above_that_mixture_meV_per_atom": 90}, "structure": {"cell": {"a": 17.683, "b": 4.023, "c": 8.208, "beta": 102.94}, "sites": [["Sc", "4i", 0.1662, 0, 0.5882], ["Sc", "4i", 0.4974, 0, 0.2512], ["Te", "2a", 0, 0, 0], ["Te", "4i", 0.335, 0, 0.6698], ["Te", "4i", 0.3349, 0, 0.1662], ["Se", "2c", 0, 0, 0.5]], "relaxed_in": "r²SCAN+rVV10", "before_relaxation": {"source": "a calculated one from the Alexandria database", "space_group": "C2/m", "cell": {"a": 17.764, "b": 4.036, "c": 8.276, "beta": 102.56}, "sites": [["Sc", "4i", 0.165, 0, 0.5851], ["Sc", "4i", 0.498, 0, 0.2524], ["Te", "2a", 0, 0, 0], ["Te", "4i", 0.3341, 0, 0.6716], ["Te", "4i", 0.3355, 0, 0.1691], ["Se", "2c", 0, 0, 0.5]]}}, "notes_on_the_results": {"notes": ["Through its 5 Te and 1 Se, Sc1 shares edges with 8 Sc, and corners with 2 Sc (Sc–Se/Te–Sc 180°). Through its 4 Te and 2 Se, Sc2 shares edges with 8 Sc, and corners with 5 Sc (Sc–Se/Te–Sc 180°).", "No lower state came from starting with parallel spins.", "It has no gap, as the valence and conduction bands overlap, by at least 0.46 eV.", "With spin–orbit coupling it has no gap, as the valence and conduction bands overlap by at least 0.58 eV. Without it there is none, as they overlap by at least 0.46 eV. The two overlaps come from different k-points, so a change in them needn't all be the coupling's."]}, "run_times": {"relaxation_and_ground_state": ["The learned potential PET-MAD, first guess at the structure, which DFT may not use (10 atoms): 11 s on 4 vCPUs (Intel Xeon).", "r²SCAN+rVV10 single point (10 atoms, 36 k-points, spin-polarised): 17 s on 4 vCPUs (AMD EPYC).", "r²SCAN+rVV10 single point, 4 runs (10 atoms): from 6 s (135 k-points, light settings) to 9 s (288 k-points) on 16 vCPUs (AMD EPYC), summing to 31 s.", "r²SCAN+rVV10 relaxation (10 atoms, 162 k-points, 5 steps): 15 s on 16 vCPUs (AMD EPYC).", "r²SCAN+rVV10 single point with band energies, 2 runs (10 atoms, 160 k-points): 10 s (bands at 37 k-points) and 13 s (bands at 225 k-points) on 16 vCPUs (AMD EPYC).", "r²SCAN+rVV10 single point with density of states (10 atoms, 80 k-points, 640-point k-mesh for the density of states): 13 s on 16 vCPUs (AMD EPYC).", "r²SCAN+rVV10+SOC single point with density of states (10 atoms, 80 k-points, 640-point k-mesh for the density of states): 38 s on 16 vCPUs (AMD EPYC).", "r²SCAN+rVV10+SOC single point with band energies (10 atoms, 80 k-points, bands at 11 k-points): 19 s on 16 vCPUs (AMD EPYC).", "Together these used 39 vCPU-minutes."]}}